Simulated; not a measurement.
{"formula": "Ag3CrO4F", "space_group": "P-43m", "property": "lattice thermal conductivity", "of": {"temperature_K": 300}, "method": {"name": "the phonons' Boltzmann equation with three-phonon, four-phonon and isotope scattering, and wave-like tunnelling between branches, on forces from r²SCAN", "program": "The DFT code, phono3py 4.13 and FourPhonon 1.3, with our own scripts for the force constants", "known_error": "In our tests near 300 K, some in PBEsol, crystals that were too anharmonic for this method or had imaginary modes came out at 0.3 to 4 times the measured value."}, "notes": ["The crystal is taken as perfectly ordered, and any mixing of its elements on one kind of site, as in a solid solution, would usually lower the conductivity, and greatly if their masses differ widely.", "Wavevectors q are in the reciprocal axes of the conventional cell.", "The remaining notes are on the crystal's structure and ground state.", "The gap in r²SCAN is typically 20 to 30% too narrow, by our tests."], "caution": "Some of these results are doubtful; see the notes after them.", "structure": {"cell": {"a": 5.033}, "sites": [["Ag", "3c", 0, 0.5, 0.5], ["Cr", "1a", 0, 0, 0], ["O", "4e", 0.1896, 0.1896, 0.1896], ["F", "1b", 0.5, 0.5, 0.5]], "relaxed_in": "r²SCAN", "starting_structure": "a calculated one, made by putting other elements into a structure from the Materials Project or the Crystallography Open Database and relaxing it with the learned potential PET-OMat"}, "values": {"conductivity_W_per_m_K": null}, "ground_state": {"method": "r²SCAN", "program": "dft", "energy_above_hull_meV_per_atom": 12, "magnetic_order": "none"}, "notes_on_the_results": {"notes": ["The conductivity isn't settled, since at 300 K the calculated widths of its phonons are on average 53.5% of their frequencies, counting none as over 100%, and we trust this perturbation theory only up to 8%. Without four-phonon scattering, whose calculated rates are unsure once they are so high, the mean width would be 28.2%. The fitted force constants give no imaginary phonon.", "The solution itself came to 0.80 W/(m K), as a mean over directions. That and the figures below may be far off, and count as no values. In our tests, crystals that were too anharmonic mostly came out at 0.4 to 0.9 times their measured conductivities, but CuI at 4 times. The force constants were fitted to the forces in 72 randomly displaced supercells, with Born charges found by perturbation theory with r²SCAN.", "The heat capacity is 2.44 MJ/(m³ K). In displacements as large as classical thermal motion's, the cubic forces are 17% of the harmonic ones. The strongest bonds set that figure, which says little of a loosely held atom. Over all the modes, most of which carry little heat, the phonons' widths are on average 53.5% of their frequencies, and would be 28.2% without four-phonon scattering. Four-phonon collisions make 50% of the scattering of those that carry the heat.", "Half of the heat is carried by phonons below 56 cm⁻¹, and nine tenths below 212, in a spectrum that reaches 917 and whose widest gap runs from 385 to 844. Half is carried by free paths of over 0.24 nm, in modes that hold 8.5% of the heat capacity. Half is carried by phonons that are faster than 1.5 km/s, and half by those that live longer than 0.20 ps. These medians follow whichever modes still carry the heat, so more scattering can raise them.", "By frequency, in steps of 50 cm⁻¹ from zero, the shares of the heat are 44, 26, 15, 3, 3, 0 and 4%, with 5% above 350. By branch, counted from the lowest at each wavevector, the first 6 carry 10, 17, 11, 5, 4 and 10%, and the other 21 together 43%.", "These are the 8 modes with the largest shares of the heat on this mesh of 1,331 wavevectors, each with its number of equivalent wavevectors, its frequency, speed and lifetime, and their joint share: branch 3 at q = (1/11, 0, 0), ×6, 22 cm⁻¹, 3.6 km/s, 1.4 ps, 4.1%; branch 2 at q = (2/11, 2/11, 1/11), ×24, 20 cm⁻¹, 2.6 km/s, 0.58 ps, 2.3%; branch 2 at q = (2/11, 1/11, 1/11), ×24, 17 cm⁻¹, 1.8 km/s, 1.1 ps, 2.0%; branch 2 at q = (2/11, 1/11, 0), ×24, 20 cm⁻¹, 2.0 km/s, 0.77 ps, 1.8%; branch 3 at q = (1/11, 1/11, 0), ×12, 30 cm⁻¹, 3.2 km/s, 0.41 ps, 1.7%; branch 6 at q = (1/11, 1/11, 1/11), ×8, 42 cm⁻¹, 3.6 km/s, 0.48 ps, 1.5%; branch 2 at q = (1/11, 1/11, 0), ×12, 16 cm⁻¹, 1.7 km/s, 1.2 ps, 1.4%; branch 6 at q = (2/11, 1/11, 1/11), ×24, 55 cm⁻¹, 3.2 km/s, 0.21 ps, 1.3%. The modes nearest Γ also stand for the longer waves that the mesh misses, so their shares, and those of the lowest frequencies, depend on the mesh. The four-phonon rates are sampled at random, so the lifetime and share of a mode that is scattered mostly that way can be far off.", "It would be 21% higher without four-phonon scattering, the same with one isotope of each element, and the same by relaxation times, which treat every collision as resisting the flow. Tunnelling between modes gives 85% of it, or 0.68 W/(m K), which is left out of the shares of the heat above. In grains of 100 nm, whose walls scatter every phonon, it is 0.80 W/(m K), or 100% as much. That includes 0.68 W/(m K) of tunnelling, which was calculated again with the walls' scattering added to the modes' widths. Of the heat in those grains, tunnelling aside, half is carried below 57 cm⁻¹ and nine tenths below 212, and the lowest three branches carry 38%. Tunnelling isn't calculated again for the mean values without four-phonon scattering and with one isotope of each element, but is held at 0.68 W/(m K).", "By the fitted force constants, the lowest optical mode at Γ is 34 cm⁻¹, with 87% of its kinetic energy on Ag and 13% on O; and the lowest mode of the waves that double the cell, at R, is 22 cm⁻¹, with 82% of its kinetic energy on Ag and 18% on O. Under 40 cm⁻¹ the fit can be off by tens of cm⁻¹, and can hide a weak instability. A mode can be low because its atoms are heavy, so these shares needn't show which atom is held most loosely.", "At 300 K its phonons are strongly damped. Heat then also shifts their frequencies, which is left out, and can change the value by a third or more. The widths and the four-phonon share may be too high, and the conductivity too low, since the crystal has stiff bonds, with phonons up to 917 cm⁻¹, and where such bonds swing, as in a molecular ion, this method can overstate four-phonon scattering.", "A separate calculation of its harmonic spectrum, by frozen waves, found no imaginary mode at its own wavevectors."]}, "run_times": {"this_property": ["Drawing of randomly displaced supercells: 1 s on 4 vCPUs (AMD EPYC).", "r²SCAN single point, 54 runs: from 8 s (45 atoms, 12 k-points) to 17 s (45 atoms, 24 k-points) on 16 vCPUs, summing to 10 min.", "r²SCAN single point, 22 runs: from 15 s (27 atoms, 18 k-points) to 32 s (36 atoms, 12 k-points) on 4 vCPUs (AMD EPYC), summing to 7.5 min.", "r²SCAN DFPT permittivity and Born charges with their ground state (9 atoms, 108 k-points, further k-points of its own for the field's response): 32 s on 4 vCPUs (AMD EPYC).", "phono3py and FourPhonon, phonon Boltzmann transport with three-phonon scattering and randomly sampled four-phonon processes, after a fit of force constants to given forces (9 atoms, 1,331 three-phonon q-points): 96 s on 16 vCPUs (AMD EPYC).", "Together these used 3.7 vCPU-hours."]}}